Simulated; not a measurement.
{"material": "amorphous SiO₂/largely crystalline HfO₂ with an oxide layer of 75% Ga and 25% Nd", "family": "dipole layers between amorphous silica and largely crystalline hafnia", "design": {"dopant": "Ga", "codopant": "Nd", "share": 25}, "added_cations_1e14_per_cm2": {"Ga": 5.44, "Nd": 1.81}, "method": "Learned potentials made this structure. NEP89 quenched the two films, and PET-MAD relaxed them, and then, with every mass set to 25 u, melted the middle of the stack at 5000 K, held it at 3200 K for 4.5 ps, cooled it to 1400 K in 9 ps and then to 100 K, and relaxed it. r²SCAN in our DFT code at 500 eV (PAW, Γ point, dipole correction) then relaxed it for up to 12 steps, towards 0.12 eV/Å. Atoms tagged 0 stayed where the potentials put them, and those tagged 2 moved as one body. The undoped stacks' and crystalline oxides' values were calculated beforehand in our DFT code, with the same PAW files. A threshold shift is the vacuum step of a blank, which is the same stack with a layer of HfO₂, less this stack's. The learned potential is poor for open 4f shells, so it melted La in place of Nd, and only the DFT relaxation tells the two apart. There Nd is trivalent, with its 4f electrons held in the core, so their levels are left out of the gap.", "check_against_measurements": "This method missed its check: for six elements, differences between mean shifts were 0.32 V off, where 0.25 was allowed and predicting no change gives 0.44. That supports a large change's direction, and not its size. The other quantities are unchecked. No measured shift was compared for Ga. No measured shift was compared for Nd.", "limits": "There is no silicon channel, gate metal or fixed charge, and the layer was put at the interface by hand. The potentials have no explicit long-range electrostatics. PET-MAD's energies favour large dipoles more than r²SCAN's do, so it probably exaggerates differences between layers. The slab's free faces can set its gap. The melt's height is fixed by an assumed volume for each oxide, which the added thickness mostly repeats.", "note": "This is one small glass. Its step scatters from glass to glass by 0.6 to 1.2 V, depending on the layer, so only the mean of many is a prediction. A state's shares are as our DFT code divides it among the atoms, and another division would give other shares.", "caution": "Some of these results are doubtful; see the notes after them.", "zero_of_the_shifts": "The blank only adds HfO₂ to HfO₂, which should shift nothing, yet its vacuum step lies 0.26 ± 0.05 V from that of the stack with no layer, for an unknown cause. So the zero of these shifts is unsure by about that much, and those from the blank were mostly more negative than the measured ones. This layer's mean shift is negative from the blank and positive from the stack with no layer, so the calculation doesn't show which way it moves a threshold.", "threshold_shift_of_all_cells_V": {"mean": -0.177, "standard_error": 0.075, "cells": 128, "mean_from_the_stack_with_no_layer": 0.088}, "r2SCAN": {"vacuum_step_hafnia_less_silica_eV": -0.835, "slab_gap_eV": 3.879, "highest_filled_state_shares": {"O": 0.95, "Si": 0.0, "Hf": 0.04, "Ga": 0.01, "Nd": 0.0}, "lowest_empty_state_shares": {"O": 0.57, "Si": 0.04, "Hf": 0.08, "Ga": 0.29, "Nd": 0.02}, "threshold_shift_V": -0.267, "largest_force_left_eV_per_angstrom": 0.089, "dopants": {"Ga": {"effective_coordination_number": 4.08, "oxygen_bond_angstrom": 1.874, "share_of_its_oxygens_on_Si": 0.44, "share_of_its_oxygens_on_Hf": 0.5}, "Nd": {"effective_coordination_number": 3.94, "oxygen_bond_angstrom": 2.299, "share_of_its_oxygens_on_Si": 0.78, "share_of_its_oxygens_on_Hf": 0.11}}, "Si_O_Si_bridges": 42, "oxygens_on_one_Si": 12, "O_O_bonds": 0}, "structure_from_the_learned_potentials": {"cell_angstrom": [10.5, 10.5, 29.0], "elements": "O Si O Si O O Si Si O Si O Si O O O O Si O O O O Si Si O O O Si O O O O O Si O O O O Si O O O O Si O O Si Si Si O O O Si O O Si O O O O O O Si Si O O O O O Si Si Si Si O O O O O Hf O Hf O Hf O O O O Hf O O O Hf O O O Hf Hf O O O O O Hf O O O Hf O O O O O Hf Hf Hf Hf Hf Hf O O Hf O O O O Hf Hf O Hf O O Hf O Hf O O O O Hf Hf Hf O O O O O Ga O O O Ga O O Nd O Nd Ga Ga O Ga O O O O Ga", "tags": "11000111100000111010100001100110101010001001010000001100100111111111110012121112111122121221121111122122122212211212212221221212222211112212121111111111111111111111", "positions_angstrom": [[3.736, 7.14, 13.181], [6.846, 1.063, 10.891], [5.775, 4.204, 5.715], [0.482, 7.724, 6.358], [7.397, 4.171, 7.724], [1.224, 2.431, 14.986], [4.297, 0.134, 12.235], [0.96, 7.315, 14.879], [8.989, 3.548, 11.737], [7.151, 4.893, 6.278], [1.87, 5.605, 8.593], [2.647, 4.184, 8.604], [4.549, 8.046, 6.616], [10.038, 4.964, 7.589], [6.917, 2.311, 9.827], [2.324, 3.654, 10.165], [6.443, 6.518, 9.977], [0.224, 9.252, 5.814], [7.62, 7.638, 9.85], [6.677, 8.81, 7.729], [5.499, 1.147, 11.789], [1.114, 0.074, 6.266], [10.056, 5.0, 5.958], [2.691, 8.866, 8.519], [0.391, 0.531, 7.634], [1.145, 5.67, 11.698], [2.337, 4.566, 11.542], [0.072, 7.45, 7.933], [1.223, 1.496, 5.485], [9.924, 5.832, 9.932], [10.201, 10.31, 12.725], [8.544, 4.627, 5.454], [2.763, 9.044, 10.143], [0.797, 4.043, 5.478], [3.017, 0.902, 12.884], [3.434, 2.932, 5.769], [6.863, 10.164, 10.052], [5.918, 7.465, 7.247], [4.088, 4.281, 7.868], [10.306, 6.548, 5.476], [2.93, 7.519, 10.634], [8.363, 1.619, 7.819], [0.286, 5.98, 8.614], [8.885, 6.038, 12.318], [2.669, 10.062, 6.319], [7.936, 4.718, 11.966], [9.507, 0.617, 8.442], [7.537, 9.067, 9.074], [5.611, 6.534, 8.539], [2.092, 7.518, 6.306], [8.942, 9.605, 8.546], [4.738, 3.371, 6.672], [8.05, 0.959, 12.008], [9.915, 1.217, 9.87], [7.131, 2.637, 8.209], [1.788, 3.089, 7.731], [10.185, 7.949, 11.433], [5.706, 2.26, 7.442], [6.842, 6.506, 6.31], [7.045, 5.162, 10.618], [3.956, 9.945, 10.757], [8.674, 0.209, 13.341], [3.948, 6.821, 11.656], [5.491, 7.145, 11.183], [2.096, 3.625, 12.818], [1.19, 8.276, 13.507], [4.802, 9.519, 13.33], [1.488, 9.64, 11.002], [0.568, 9.029, 12.211], [10.193, 6.348, 11.426], [1.808, 2.898, 6.094], [3.081, 8.616, 6.954], [1.999, 0.234, 19.966], [2.073, 9.065, 23.542], [8.975, 0.179, 19.771], [5.574, 9.063, 23.538], [4.131, 8.302, 17.802], [0.36, 6.612, 19.395], [5.025, 7.324, 15.339], [3.824, 2.665, 23.104], [0.438, 5.092, 17.971], [3.511, 1.444, 19.44], [9.029, 1.374, 14.384], [7.855, 5.818, 17.692], [3.826, 4.135, 21.714], [7.326, 4.134, 21.722], [5.538, 2.584, 16.888], [2.082, 6.622, 23.487], [3.924, 5.707, 17.858], [0.323, 4.138, 21.726], [7.323, 2.661, 23.109], [8.826, 3.85, 15.897], [9.188, 2.711, 19.686], [9.073, 6.621, 23.494], [3.95, 6.978, 19.382], [0.223, 1.187, 19.159], [3.748, 0.207, 17.912], [2.321, 7.594, 15.756], [2.263, 5.429, 19.844], [2.077, 3.814, 23.534], [7.328, 1.408, 21.523], [5.582, 9.603, 18.26], [3.832, 6.663, 21.528], [0.316, 1.412, 21.528], [9.015, 5.453, 19.914], [5.576, 5.252, 22.01], [0.321, 9.383, 21.729], [7.326, 6.661, 21.532], [2.819, 9.975, 15.393], [3.822, 9.383, 21.722], [9.072, 3.812, 23.542], [8.979, 4.045, 18.159], [2.394, 4.334, 18.085], [3.825, 7.914, 23.115], [2.293, 9.249, 17.324], [0.323, 7.916, 23.122], [9.074, 5.253, 22.018], [1.909, 7.824, 18.891], [5.575, 1.369, 23.474], [7.324, 7.913, 23.118], [3.822, 1.408, 21.523], [5.702, 8.187, 19.754], [7.326, 9.38, 21.724], [5.575, 6.619, 23.488], [8.598, 7.482, 16.761], [0.322, 2.665, 23.112], [5.563, 0.491, 19.882], [5.575, 10.497, 22.005], [0.326, 6.664, 21.537], [9.072, 9.064, 23.546], [2.072, 0.0, 22.011], [5.571, 3.811, 23.535], [7.255, 6.788, 19.429], [7.109, 8.471, 17.572], [7.116, 3.205, 18.272], [6.542, 0.86, 17.575], [2.072, 1.373, 23.479], [9.072, 0.001, 22.012], [7.506, 1.54, 19.415], [2.077, 5.254, 22.012], [4.185, 3.019, 18.258], [9.07, 1.37, 23.485], [9.994, 2.254, 17.457], [5.652, 5.656, 19.864], [4.356, 1.951, 15.487], [3.661, 8.451, 14.56], [10.281, 7.938, 15.78], [7.906, 9.429, 13.841], [1.825, 2.624, 19.035], [1.755, 4.221, 14.568], [0.766, 10.392, 17.706], [7.819, 6.589, 15.126], [6.574, 7.657, 13.522], [9.397, 7.702, 18.678], [0.15, 2.067, 11.666], [4.448, 5.74, 16.074], [2.906, 1.208, 14.722], [0.769, 5.762, 14.487], [9.928, 2.307, 15.648], [5.837, 4.43, 15.935], [2.902, 4.569, 15.958], [3.794, 5.23, 11.446], [6.967, 4.668, 13.263], [7.469, 4.78, 15.066]]}, "structure_after_r2SCAN": {"cell_angstrom": [10.5, 10.5, 29.0], "elements": "O Si O Si O O Si Si O Si O Si O O O O Si O O O O Si Si O O O Si O O O O O Si O O O O Si O O O O Si O O Si Si Si O O O Si O O Si O O O O O O Si Si O O O O O Si Si Si Si O O O O O Hf O Hf O Hf O O O O Hf O O O Hf O O O Hf Hf O O O O O Hf O O O Hf O O O O O Hf Hf Hf Hf Hf Hf O O Hf O O O O Hf Hf O Hf O O Hf O Hf O O O O Hf Hf Hf O O O O O Ga O O O Ga O O Nd O Nd Ga Ga O Ga O O O O Ga", "tags": "11000111100000111010100001100110101010001001010000001100100111111111110012121112111122121221121111122122122212211212212221221212222211112212121111111111111111111111", "positions_angstrom": [[3.851, 7.045, 13.209], [6.9, 1.099, 10.874], [5.775, 4.204, 5.715], [0.482, 7.724, 6.358], [7.397, 4.171, 7.724], [1.402, 2.598, 14.944], [4.312, 0.256, 12.092], [1.126, 7.489, 14.723], [9.138, 3.633, 11.646], [7.151, 4.893, 6.278], [1.87, 5.605, 8.593], [2.647, 4.184, 8.604], [4.549, 8.046, 6.616], [10.038, 4.964, 7.589], [6.944, 2.341, 9.815], [2.306, 3.645, 10.141], [6.484, 6.506, 9.952], [0.224, 9.252, 5.814], [7.646, 7.638, 9.831], [6.677, 8.81, 7.729], [5.561, 1.239, 11.763], [1.114, 0.074, 6.266], [10.056, 5.0, 5.958], [2.691, 8.866, 8.519], [0.391, 0.531, 7.634], [1.203, 5.786, 11.604], [2.342, 4.632, 11.458], [0.072, 7.45, 7.933], [1.223, 1.496, 5.485], [9.913, 5.875, 9.919], [10.266, 10.375, 12.649], [8.544, 4.627, 5.454], [2.819, 9.156, 10.102], [0.797, 4.043, 5.478], [3.044, 1.031, 12.744], [3.434, 2.932, 5.769], [6.891, 10.169, 10.075], [5.918, 7.465, 7.247], [4.088, 4.281, 7.868], [10.306, 6.548, 5.476], [3.054, 7.692, 10.72], [8.363, 1.619, 7.819], [0.286, 5.98, 8.614], [8.894, 6.11, 12.254], [2.669, 10.062, 6.319], [8.02, 4.74, 11.876], [9.507, 0.617, 8.442], [7.537, 9.067, 9.074], [5.611, 6.534, 8.539], [2.092, 7.518, 6.306], [8.942, 9.605, 8.546], [4.738, 3.371, 6.672], [8.113, 1.035, 11.968], [9.928, 1.223, 9.855], [7.131, 2.637, 8.209], [1.788, 3.089, 7.731], [10.227, 8.018, 11.422], [5.706, 2.26, 7.442], [6.842, 6.506, 6.31], [7.11, 5.145, 10.532], [3.971, 10.172, 10.578], [8.765, 0.311, 13.293], [4.022, 6.842, 11.66], [5.577, 7.131, 11.191], [2.076, 3.704, 12.727], [1.432, 8.412, 13.339], [4.796, 9.535, 13.075], [1.511, 9.748, 10.888], [0.65, 9.121, 12.115], [10.222, 6.416, 11.395], [1.808, 2.898, 6.094], [3.081, 8.616, 6.954], [2.215, 0.481, 19.692], [2.282, 9.35, 23.273], [9.184, 0.443, 19.522], [5.782, 9.348, 23.269], [4.31, 8.577, 17.576], [0.549, 6.859, 19.123], [5.227, 7.582, 15.197], [4.033, 2.951, 22.835], [0.634, 5.318, 17.72], [3.711, 1.715, 19.184], [9.232, 1.528, 14.226], [8.041, 6.076, 17.433], [4.035, 4.42, 21.444], [7.534, 4.419, 21.453], [5.705, 2.806, 16.638], [2.291, 6.908, 23.218], [4.108, 5.972, 17.623], [0.532, 4.423, 21.457], [7.532, 2.946, 22.84], [9.027, 4.058, 15.687], [9.355, 3.009, 19.497], [9.282, 6.906, 23.225], [4.132, 7.253, 19.129], [0.42, 1.464, 18.945], [3.948, 0.496, 17.648], [2.46, 7.763, 15.632], [2.461, 5.703, 19.588], [2.286, 4.099, 23.265], [7.536, 1.694, 21.254], [5.768, 9.869, 18.01], [4.041, 6.949, 21.259], [0.525, 1.697, 21.259], [9.213, 5.748, 19.647], [5.785, 5.538, 21.741], [0.53, 9.669, 21.46], [7.535, 6.947, 21.263], [2.973, 10.154, 15.21], [4.031, 9.669, 21.453], [9.28, 4.098, 23.273], [9.15, 4.312, 17.943], [2.588, 4.584, 17.858], [4.034, 8.2, 22.846], [2.468, 9.537, 17.154], [0.532, 8.202, 22.853], [9.282, 5.539, 21.749], [2.096, 8.095, 18.673], [5.784, 1.655, 23.205], [7.533, 8.199, 22.849], [4.031, 1.694, 21.254], [5.886, 8.472, 19.517], [7.535, 9.666, 21.455], [5.784, 6.905, 23.219], [8.741, 7.743, 16.486], [0.531, 2.951, 22.843], [5.769, 0.774, 19.613], [5.783, 10.782, 21.736], [0.534, 6.95, 21.268], [9.28, 9.35, 23.277], [2.281, 0.286, 21.742], [5.78, 4.097, 23.266], [7.426, 7.07, 19.167], [7.285, 8.717, 17.35], [7.298, 3.451, 18.012], [6.744, 1.104, 17.292], [2.281, 1.659, 23.21], [9.281, 0.286, 21.743], [7.717, 1.798, 19.144], [2.286, 5.539, 21.743], [4.378, 3.276, 18.013], [9.279, 1.656, 23.216], [10.083, 2.461, 17.297], [5.861, 5.928, 19.591], [4.508, 2.161, 15.243], [3.766, 8.576, 14.417], [10.412, 8.195, 15.489], [7.96, 9.578, 13.851], [2.015, 2.885, 18.801], [1.864, 4.394, 14.456], [0.952, 10.709, 17.45], [7.964, 6.762, 14.875], [6.659, 7.812, 13.375], [9.638, 7.954, 18.335], [0.21, 2.087, 11.638], [4.622, 5.964, 15.85], [3.018, 1.404, 14.583], [0.885, 5.938, 14.356], [10.083, 2.478, 15.502], [5.994, 4.653, 15.744], [3.086, 4.782, 15.749], [3.797, 5.286, 11.296], [7.05, 4.653, 13.156], [7.64, 4.958, 14.894]]}, "notes_on_the_results": {"known_limit": "Where our DFT code holds a lanthanide's 4f shell in the core, it uses pslibrary's PAW files with an added f projector. That projector was set by agreement with VASP, so a repeat in VASP isn't wholly independent. "}, "run_times": ["melt and quench of 2 cells with the learned potential PET-MAD, 64 runs (164 atoms): 2,640 to 5,559 s each on 4 vCPUs (AMD EPYC, Intel Xeon).", "r²SCAN relaxation in our DFT code, 128 runs (164 atoms): 117 to 1,167 s each on 16 vCPUs (AMD EPYC, Intel Xeon).", "HSE06 single point in our DFT code, 4 runs (164 atoms): 481 to 775 s each on 16 vCPUs (AMD EPYC, Intel Xeon)."]}